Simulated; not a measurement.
{"formula": "Zn3Se2S", "space_group": "Cc", "property": "point defect", "of": {"defect": "interstitial S"}, "method": {"name": "r²SCAN supercell at one k-point, searched from several starting structures in PBEsol, corrected for its size, and set against HSE06's band edges", "program": "VASP 6.6.1, with our DFT code for the band edges and the permittivity, and pydefect 0.10.1 for the correction"}, "notes": ["The remaining notes are on the crystal's structure and ground state.", "The gap in r²SCAN is typically 20 to 30% too narrow, by our tests."], "caution": "Some of these results are doubtful; see the notes after them.", "structure": {"cell": {"a": 6.825, "b": 11.823, "c": 6.822, "beta": 109.44}, "sites": [["Zn", "4a", 0, 0.0775, 0], ["Zn", "4a", 0.0034, 0.2432, 0.513], ["Zn", "4a", 0.0186, 0.4165, 0.0135], ["Se", "4a", 0.3817, 0.084, 0.1335], ["Se", "4a", 0.3826, 0.2521, 0.6334], ["S", "4a", 0.3823, 0.4187, 0.1342]], "relaxed_in": "r²SCAN", "starting_structure": "a calculated one from the Alexandria database"}, "values": {"host_band_gap_eV": 2.67, "stable_charges": [0, -2], "further_charges_may_be_stable": true, "transition_levels": [{"charges": "0/-2", "above_valence_band_eV": 2.67, "below_conduction_band_eV": 0.0}], "formation_energy_with_fermi_level_at_valence_band_top_eV": {"0": 2.47, "-2": 7.8}, "formation_energy_with_fermi_level_in_mid_gap_eV": 2.47, "growth_for_these_energies": {"favours_the_defect": "most", "chemical_potentials_from_elements_at_0_K_eV": {"S": -0.26}, "in_equilibrium_with": ["the phases into which the crystal would decompose, in its place", "elemental Se", "solid ZnS from the Materials Project", "solid ZnSe from the Materials Project"]}, "opposite_growth": {"chemical_potentials_from_elements_at_0_K_eV": {"S": -1.96}, "in_equilibrium_with": ["the phases into which the crystal would decompose, in its place", "elemental Zn", "solid ZnS from the Materials Project"], "adds_to_formation_energy_eV": 1.7}}, "ground_state": {"method": "r²SCAN", "program": "our DFT code", "energy_above_hull_meV_per_atom": 5, "magnetic_order": "none"}, "notes_on_the_results": {"notes": ["Charges from +2 to −2 were calculated, in a supercell of 48 atoms whose images lie 10.4 Å apart. There, at one mean-value k-point, away from Γ, VASP relaxed 16 defect structures with PBEsol, and then, with r²SCAN, the best at each charge that the defect held. A relaxation stops, often at its first step in the second functional, once it is predicted to gain under 4 meV more in the first or 8 meV in the second, and that gain is counted. One that runs out of steps may have up to 50 meV left. The size correction (after Kumagai and Oba) uses a static permittivity of 9.2.", "Aligned by the mean electrostatic potential, HSE06's valence-band top lies 0.36 eV below r²SCAN's, and its conduction-band bottom 0.21 eV above r²SCAN's, whose gap is 2.10 eV with the supercell's settings. Unless it is said below, a deep level stays put while those edges move, so its depth changes by that edge's shift.", "The level (0/−2) takes more than one electron at once (negative U), and there the charge −1 lies 0.38 eV higher with its hole self-trapped (and its self-interaction taken out).", "At a charge of −2, it has 4 Zn at 2.27 Å. At a charge of 0, it has 1 S at 2.04 Å and 2 Zn at 2.27 to 2.31 Å, and one S atom has moved 1.1 Å away from it.", "These energies put the crystal 5 meV per atom above its competing phases of other formulas, which is within the functional's error, so it is taken as level with them, which narrows the chemical potentials' range or fixes them. From its element at 0 K, whatever else that would form, it costs 0.26 eV less.", "The following capture's numbers are only for information, and aren't settled, since one of its two states is never stable. At a charge of −1 the defect can capture an electron from the conduction-band bottom, which frees 0.38 eV. The atoms then move, by 10.5 amu^½ Å in mass-weighted distance, and give 0.75 eV to phonons, which is more than that, so it gives off no light. Of that relaxation, 0.02 eV is the correction for the cell's size, mostly for the ions' polarisation beyond it. The motion and its forces are only those within the cell. By the forces that set off that motion, the phonons' mean energy is 26 meV, and so the Huang–Rhys factor is 29. The two states' parabolas cross 0.04 eV up, which is the classical barrier to capture without light. Any error in HSE06's gap passes into these energies. This capture is at the level (−1/−2), 2.29 eV above the valence-band top and 0.38 eV below the conduction-band bottom. That isn't among the levels above, since the state at a charge of −1 misses being stable by 0.38 eV where it comes nearest. In that state the hole traps itself. 39% of its orbital is on one Se, with 26% on one S nearby. The Se's 4 bonds to Zn, of 2.35 to 2.68 Å, change by between −0.03 and +1.07 Å. The Se moves 0.61 Å relative to those neighbours.", "At a charge of +1, r²SCAN's own state would be stable. It is left out, since this method can't put a further hole's energy on the same footing as the trapped first one's, so the defect may well turn positive. That near the conduction-band bottom, and at so high a charge, (0/−2) may not lie in the gap at all, given the error of the correction for the cell's size.", "These further numbers aren't settled. States at a charge of +2 and +1 aren't counted, since this method can't put a further, loosely held hole on the same footing as the trapped first one. If they are counted, then by r²SCAN's own states, at +2, +1, 0, −1 and −2, without the trapped one, (+2/+1) lies 0.06 eV above the valence-band top, and (+1/0) lies 0.49 eV above the valence-band top.", "With the Fermi level at the valence-band top, the formation energy is 5.52 eV at a charge of −1. By these runs that charge is never stable.", "The level (0/−2) lies inside r²SCAN's own conduction band, and would leave the gap if it moved with that edge to HSE06's. Only its likeliest places were calculated, so a lower one may have been missed. Only the nearest neighbours are listed, so longer bonds may be left out. HSE06 often makes so wide a gap too narrow, by a few tenths of an eV or, in the widest, by over 2 eV, so levels may lie further from one edge or both than is given, and one just inside the true gap may be missed. The edges' error also passes into the formation energies of charged states, and of those with a shallow or localised carrier."], "on_the_method": {"known_error": "This sort of defect wasn't checked systematically, but donors' levels deeper than 0.1 eV were 0.4 eV from measured ones on average, and anion vacancies' 0.6 eV; formation energies were 0.5 eV off for Schottky and Frenkel pairs, nearly all in halides, and a like calculation of neutral oxygen vacancies was 0.8 eV off."}}, "run_times": {"this_property": ["Our DFT code, r²SCAN single point (12 atoms, 36 k-points): 8 s on 4 vCPUs (AMD EPYC 9R45).", "Our DFT code, HSE06 single point with band energies (12 atoms, 36 k-points, bands at 1 k-point): 87 s on 16 vCPUs (AMD EPYC).", "Our DFT code, r²SCAN single point with band energies (12 atoms, 80 k-points, bands at 4 k-points): 19 s on 4 vCPUs (Intel Xeon).", "Our DFT code, r²SCAN DFPT Γ-point phonons, permittivity and Born charges with their ground state (12 atoms, 4×4×4 k-mesh, 6×6×6 k-mesh for the density and further k-points of its own for the field's response): 2.6 min on 16 vCPUs (AMD EPYC).", "pydefect, finite-size charge corrections, 20 runs: 2 to 6 s each on 4 vCPUs (AMD EPYC), summing to 53 s.", "Its runs, timed or not, include those on the perfect crystal, and any on an element, but not those behind its hull of competing phases."]}}